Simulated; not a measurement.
{"formula": "Y2Pt3Cu", "space_group": "P6_3/mmc", "property": "orbital make-up of the electronic states", "method": {"name": "r²SCAN, with Löwdin's projections of the states", "program": "our DFT code", "known_error": "In our tests on 61 crystals, our DFT code and VASP agreed within 0.05 eV on a centre and 1 point on a share nine times in ten, but another choice of orbitals often changes a share by 10 to 60% of itself, and typically moves a centre by 0.1 eV, or by 0.3 for an early metal's d and 0.7 for a metal's p."}, "notes": ["Our DFT code projects the states on free atoms' orbitals, made orthogonal by Löwdin's method, and our own script averages over energy, so counts and shares are approximate.", "A shell's centre is the mean energy of the middle 80% of its filled states, over all its element's atoms, and its marks are the means around their 10% and 90% points. Its count includes its share of the bonds, so a formally empty shell has one too.", "Energies are from the Fermi level, and states are counted down to −12 eV, or −17 for Y 4d. A shell may have gaps between its marks, so its centre is a mean and needn't be a level. Weight in a distant band can pull a mark far out, and the centre too.", "Densities of states are of both spins, and are converged to about 5%, except beside narrow peaks and in dips. Those at the Fermi level are averaged over about 0.1 eV, so beside a steep edge they take in its tail.", "The rest of the states lies in shells that aren't named, such as most elements' outer s, or in no orbital, as between the atoms. Most metals' empty p shells aren't projected on, so their neighbours' counts and shares take in part of that weight.", "The d shell of Y is wide enough to take in part of the neighbours' states, so its weight in the filled states and at the Fermi level can be too high.", "These states are calculated without spin–orbit coupling, which would split Pt 5d."], "values": {"filled_shells": {"Y 4d": {"electrons_per_atom": 2.1, "centre_eV": -3.04, "lower_mark_eV": -5.7, "upper_mark_eV": -0.5}, "Pt 5d": {"electrons_per_atom": 9.0, "centre_eV": -3.72, "lower_mark_eV": -5.5, "upper_mark_eV": -1.7}, "Cu 3d": {"electrons_per_atom": 9.7, "centre_eV": -2.88, "lower_mark_eV": -4.5, "upper_mark_eV": -1.6}}, "states_at_the_fermi_level_per_eV_per_atom": 0.39, "mean_states_per_eV_per_atom_in_ranges_from_the_fermi_level": {"−1.5 to 0 eV": 0.56, "−0.3 to 0 eV": 0.32, "0 to 0.3 eV": 0.41, "0 to 1.5 eV": 0.66}, "shares_at_the_fermi_level_percent": {"Y 4d": 39, "Pt 5d": 20, "Cu 3d": 5, "the rest": 36}, "states_at_the_fermi_level_per_eV_per_atom_of_its_element": {"Y 4d": 0.46, "Pt 5d": 0.15, "Cu 3d": 0.12}}, "structure": {"cell": {"a": 5.496, "c": 8.288}, "sites": [["Y", "4f", "1/3", "2/3", 0.058], ["Pt", "6h", 0.8338, 0.6676, 0.25], ["Cu", "2a", 0, 0, 0]], "relaxed_in": "r²SCAN", "starting_structure": "a calculated one from the Alexandria database"}, "ground_state": {"method": "r²SCAN", "program": "our DFT code", "energy_above_hull_meV_per_atom": 24, "magnetic_order": "none"}, "notes_on_the_results": {"notes": ["Within 1.5 eV of the Fermi level the density of states, per eV and atom and averaged over about 0.1 eV, is highest (1.15) at −1.45 eV. Within 1.5 eV of the Fermi level it is lowest (0.31) at −1.15 eV."]}, "run_times": {"this_property": ["Our DFT code, r²SCAN single point with density of states (12 atoms, 320 k-points, 1,568-point k-mesh for the density of states): 19 s on 16 vCPUs (AMD EPYC)."]}}